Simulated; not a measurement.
{"formula": "SiC", "space_group": "P6_3mc", "property": "infrared spectrum", "method": {"name": "r²SCAN, from the harmonic vibrations at Γ and the Born charges", "program": "dft", "known_error": "In our tests of r²SCAN on 200 measured infrared and Raman lines of 41 crystals, half of the frequencies were within 1.6% and nine in ten within 7%, soft ones worst, but no intensity was compared with a measurement."}, "notes": ["By symmetry, the optical modes are 16E2, seen in Raman spectra alone; 15A1 + 15E1, seen in both Raman and infrared spectra; and 16B1, seen in neither.", "Only a few kinds of bond are examined in naming a mode's motion, so it may also stretch others.", "The lines are at their harmonic, transverse frequencies. Stability away from Γ wasn't calculated. Intensities are areas, averaged over directions and for a mole of the formula as it's written. A relative one has the largest as 100, and is null where symmetry forbids the line. Brackets give the direction of the field that is absorbed. Only the main shares of the kinetic energy are given.", "The remaining notes are on the crystal's structure and ground state.", "The gap in r²SCAN is typically 20 to 30% too narrow, by our tests."], "caution": "The crystal's structure or ground state is in some doubt; see the notes after the results.", "values": {"infrared_active_lines": 30, "strongest_line_cm-1": 800, "its_intensity_km_per_mol": 1688, "total_intensity_km_per_mol": 2587, "highest_polar_longitudinal_frequency_cm-1": 978, "lines": [{"frequency_cm-1": 60, "symmetry": "E2", "relative_intensity": null, "raman_active": true, "kinetic_energy": "Si 70%, C 30%"}, {"frequency_cm-1": 60, "symmetry": "E2", "relative_intensity": null, "raman_active": true, "kinetic_energy": "Si 70%, C 30%"}, {"frequency_cm-1": 110, "symmetry": "B1", "relative_intensity": null, "raman_active": false, "kinetic_energy": "Si 70%, C 30%"}, {"frequency_cm-1": 110, "symmetry": "B1", "relative_intensity": null, "raman_active": false, "kinetic_energy": "Si 70%, C 30%"}, {"frequency_cm-1": 115, "symmetry": "E1 (⊥ c)", "relative_intensity": 0, "raman_active": true, "kinetic_energy": "Si 71%, C 29%"}, {"frequency_cm-1": 116, "symmetry": "E1 (⊥ c)", "relative_intensity": 0, "raman_active": true, "kinetic_energy": "Si 71%, C 29%"}, {"frequency_cm-1": 162, "symmetry": "E2", "relative_intensity": null, "raman_active": true, "kinetic_energy": "Si 72%, C 28%"}, {"frequency_cm-1": 166, "symmetry": "E2", "relative_intensity": null, "raman_active": true, "kinetic_energy": "Si 72%, C 28%"}, {"frequency_cm-1": 203, "symmetry": "E1 (⊥ c)", "relative_intensity": 0, "raman_active": true, "kinetic_energy": "Si 73%, C 27%"}, {"frequency_cm-1": 205, "symmetry": "E1 (⊥ c)", "relative_intensity": 0, "raman_active": true, "kinetic_energy": "Si 73%, C 27%"}, {"frequency_cm-1": 217, "symmetry": "A1 (∥ c)", "relative_intensity": 0, "raman_active": true, "kinetic_energy": "Si 71%, C 29%"}, {"frequency_cm-1": 217, "symmetry": "A1 (∥ c)", "relative_intensity": 0, "raman_active": true, "kinetic_energy": "Si 71%, C 29%"}, {"frequency_cm-1": 231, "symmetry": "E2", "relative_intensity": null, "raman_active": true, "kinetic_energy": "Si 73%, C 27%"}, {"frequency_cm-1": 236, "symmetry": "E2", "relative_intensity": null, "raman_active": true, "kinetic_energy": "Si 74%, C 26%"}, {"frequency_cm-1": 254, "symmetry": "E1 (⊥ c)", "relative_intensity": 0, "raman_active": true, "kinetic_energy": "Si 74%, C 26%"}, {"frequency_cm-1": 256, "symmetry": "E1 (⊥ c)", "relative_intensity": 0, "raman_active": true, "kinetic_energy": "Si 74%, C 26%"}, {"frequency_cm-1": 267, "symmetry": "E2", "relative_intensity": null, "raman_active": true, "kinetic_energy": "Si 75%, C 25%"}, {"frequency_cm-1": 268, "symmetry": "E2", "relative_intensity": null, "raman_active": true, "kinetic_energy": "Si 75%, C 25%"}, {"frequency_cm-1": 271, "symmetry": "E1 (⊥ c)", "relative_intensity": 0, "raman_active": true, "kinetic_energy": "Si 75%, C 25%"}, {"frequency_cm-1": 316, "symmetry": "B1", "relative_intensity": null, "raman_active": false, "kinetic_energy": "Si 73%, C 27%"}, {"frequency_cm-1": 319, "symmetry": "B1", "relative_intensity": null, "raman_active": false, "kinetic_energy": "Si 73%, C 27%"}, {"frequency_cm-1": 408, "symmetry": "A1 (∥ c)", "relative_intensity": 0, "raman_active": true, "kinetic_energy": "Si 76%, C 24%"}, {"frequency_cm-1": 410, "symmetry": "A1 (∥ c)", "relative_intensity": 0, "raman_active": true, "kinetic_energy": "Si 76%, C 24%"}, {"frequency_cm-1": 485, "symmetry": "B1", "relative_intensity": null, "raman_active": false, "kinetic_energy": "Si 80%, C 20%"}, {"frequency_cm-1": 492, "symmetry": "B1", "relative_intensity": null, "raman_active": false, "kinetic_energy": "Si 80%, C 20%"}, {"frequency_cm-1": 552, "symmetry": "A1 (∥ c)", "relative_intensity": 0, "raman_active": true, "kinetic_energy": "Si 87%"}, {"frequency_cm-1": 555, "symmetry": "A1 (∥ c)", "relative_intensity": 0, "raman_active": true, "kinetic_energy": "Si 87%"}, {"frequency_cm-1": 598, "symmetry": "B1", "relative_intensity": null, "raman_active": false, "kinetic_energy": "Si 95%"}, {"frequency_cm-1": 599, "symmetry": "B1", "relative_intensity": null, "raman_active": false, "kinetic_energy": "Si 95%"}, {"frequency_cm-1": 616, "symmetry": "A1 (∥ c)", "relative_intensity": 0, "raman_active": true, "kinetic_energy": "Si 100%"}, {"frequency_cm-1": 769, "symmetry": "E1 (⊥ c)", "relative_intensity": 0, "raman_active": true, "kinetic_energy": "C 75%, Si 25%", "motion": "stretches Si–C"}, {"frequency_cm-1": 769, "symmetry": "E2", "relative_intensity": null, "raman_active": true, "kinetic_energy": "C 74%, Si 26%", "motion": "stretches Si–C"}, {"frequency_cm-1": 770, "symmetry": "E2", "relative_intensity": null, "raman_active": true, "kinetic_energy": "C 74%, Si 26%", "motion": "stretches Si–C"}, {"frequency_cm-1": 772, "symmetry": "E1 (⊥ c)", "relative_intensity": 0, "raman_active": true, "kinetic_energy": "C 74%, Si 26%", "motion": "stretches Si–C"}, {"frequency_cm-1": 773, "symmetry": "E1 (⊥ c)", "relative_intensity": 0, "raman_active": true, "kinetic_energy": "C 74%, Si 26%", "motion": "stretches Si–C"}, {"frequency_cm-1": 774, "symmetry": "E2", "relative_intensity": null, "raman_active": true, "kinetic_energy": "C 73%, Si 27%", "motion": "stretches Si–C"}, {"frequency_cm-1": 782, "symmetry": "E2", "relative_intensity": null, "raman_active": true, "kinetic_energy": "C 74%, Si 26%", "motion": "stretches Si–C"}, {"frequency_cm-1": 784, "symmetry": "E1 (⊥ c)", "relative_intensity": 0, "raman_active": true, "kinetic_energy": "C 73%, Si 27%", "motion": "stretches Si–C"}, {"frequency_cm-1": 785, "symmetry": "E1 (⊥ c)", "relative_intensity": 0, "raman_active": true, "kinetic_energy": "C 73%, Si 27%", "motion": "stretches Si–C"}, {"frequency_cm-1": 789, "symmetry": "A1 (∥ c)", "relative_intensity": 53, "raman_active": true, "kinetic_energy": "C 70%, Si 30%", "motion": "stretches Si–C"}, {"frequency_cm-1": 789, "symmetry": "E2", "relative_intensity": null, "raman_active": true, "kinetic_energy": "C 72%, Si 28%", "motion": "stretches Si–C"}, {"frequency_cm-1": 791, "symmetry": "E2", "relative_intensity": null, "raman_active": true, "kinetic_energy": "C 72%, Si 28%", "motion": "stretches Si–C"}, {"frequency_cm-1": 795, "symmetry": "E1 (⊥ c)", "relative_intensity": 0, "raman_active": true, "kinetic_energy": "C 71%, Si 29%", "motion": "stretches Si–C"}, {"frequency_cm-1": 795, "symmetry": "E1 (⊥ c)", "relative_intensity": 0, "raman_active": true, "kinetic_energy": "C 71%, Si 29%", "motion": "stretches Si–C"}, {"frequency_cm-1": 799, "symmetry": "E2", "relative_intensity": null, "raman_active": true, "kinetic_energy": "C 70%, Si 30%", "motion": "stretches Si–C"}, {"frequency_cm-1": 799, "symmetry": "E2", "relative_intensity": null, "raman_active": true, "kinetic_energy": "C 70%, Si 30%", "motion": "stretches Si–C"}, {"frequency_cm-1": 800, "symmetry": "E1 (⊥ c)", "relative_intensity": 100, "raman_active": true, "kinetic_energy": "C 70%, Si 30%", "motion": "stretches Si–C"}, {"frequency_cm-1": 845, "symmetry": "A1 (∥ c)", "relative_intensity": 0, "raman_active": true, "kinetic_energy": "C 100%", "motion": "stretches Si–C"}, {"frequency_cm-1": 854, "symmetry": "B1", "relative_intensity": null, "raman_active": false, "kinetic_energy": "C 95%", "motion": "stretches Si–C"}, {"frequency_cm-1": 854, "symmetry": "B1", "relative_intensity": null, "raman_active": false, "kinetic_energy": "C 95%", "motion": "stretches Si–C"}, {"frequency_cm-1": 875, "symmetry": "A1 (∥ c)", "relative_intensity": 0, "raman_active": true, "kinetic_energy": "C 87%", "motion": "stretches Si–C"}, {"frequency_cm-1": 877, "symmetry": "A1 (∥ c)", "relative_intensity": 0, "raman_active": true, "kinetic_energy": "C 87%", "motion": "stretches Si–C"}, {"frequency_cm-1": 899, "symmetry": "B1", "relative_intensity": null, "raman_active": false, "kinetic_energy": "C 80%, Si 20%", "motion": "stretches Si–C"}, {"frequency_cm-1": 904, "symmetry": "B1", "relative_intensity": null, "raman_active": false, "kinetic_energy": "C 80%, Si 20%", "motion": "stretches Si–C"}, {"frequency_cm-1": 925, "symmetry": "A1 (∥ c)", "relative_intensity": 0, "raman_active": true, "kinetic_energy": "C 76%, Si 24%", "motion": "stretches Si–C"}, {"frequency_cm-1": 927, "symmetry": "A1 (∥ c)", "relative_intensity": 0, "raman_active": true, "kinetic_energy": "C 76%, Si 24%", "motion": "stretches Si–C"}, {"frequency_cm-1": 943, "symmetry": "B1", "relative_intensity": null, "raman_active": false, "kinetic_energy": "C 73%, Si 27%", "motion": "stretches Si–C"}, {"frequency_cm-1": 949, "symmetry": "B1", "relative_intensity": null, "raman_active": false, "kinetic_energy": "C 73%, Si 27%", "motion": "stretches Si–C"}, {"frequency_cm-1": 959, "symmetry": "A1 (∥ c)", "relative_intensity": 0, "raman_active": true, "kinetic_energy": "C 71%, Si 29%", "motion": "stretches Si–C"}, {"frequency_cm-1": 962, "symmetry": "A1 (∥ c)", "relative_intensity": 0, "raman_active": true, "kinetic_energy": "C 71%, Si 29%", "motion": "stretches Si–C"}, {"frequency_cm-1": 969, "symmetry": "B1", "relative_intensity": null, "raman_active": false, "kinetic_energy": "C 70%, Si 30%", "motion": "stretches Si–C"}, {"frequency_cm-1": 970, "symmetry": "B1", "relative_intensity": null, "raman_active": false, "kinetic_energy": "C 70%, Si 30%", "motion": "stretches Si–C"}]}, "measured": ["Measured on SiC (phase not stated): zone-centre LO phonon 970 cm⁻¹ (infrared lattice spectrum).", "Measured on SiC (3C, F-43m): zone-centre LO phonon 971 cm⁻¹ (single crystal, 298 K, Raman).", "Measured on SiC (cubic, F-43m): zone-centre LO phonon 972 cm⁻¹."], "structure": {"cell": {"a": 3.078, "c": 40.289}, "sites": [["Si", "2a", 0, 0, 0], ["Si", "2a", 0, 0, 0.125], ["Si", "2a", 0, 0, 0.2501], ["Si", "2b", "1/3", "2/3", 0.0625], ["Si", "2b", "1/3", "2/3", 0.3125], ["Si", "2b", "1/3", "2/3", 0.4376], ["Si", "2b", "1/3", "2/3", 0.6876], ["Si", "2b", "1/3", "2/3", 0.8751], ["C", "2a", 0, 0, 0.0469], ["C", "2a", 0, 0, 0.1719], ["C", "2a", 0, 0, 0.297], ["C", "2b", "1/3", "2/3", 0.1095], ["C", "2b", "1/3", "2/3", 0.3594], ["C", "2b", "1/3", "2/3", 0.4844], ["C", "2b", "1/3", "2/3", 0.7346], ["C", "2b", "1/3", "2/3", 0.9221]], "relaxed_in": "r²SCAN", "starting_structure": "a calculated one from the Materials Project"}, "ground_state": {"method": "r²SCAN", "program": "dft", "energy_above_hull_meV_per_atom": 0, "magnetic_order": "none"}, "notes_on_the_results": {"notes": ["The Born charges, as means over directions and each element's atoms, are 2.73 for Si and −2.73 for C.", "The remaining notes are on the crystal's structure and ground state.", "One structure of this formula that might lie lower, SiC (a second form in space group R3m, with 98 atoms in its primitive cell), went uncalculated, so the energy above the hull may be too low."]}, "run_times": {"this_property": ["r²SCAN DFPT Γ-point phonons, permittivity and Born charges with their ground state (32 atoms, 64 k-points, further k-points of its own for the field's response): 94 s on 16 vCPUs (AMD EPYC)."]}}